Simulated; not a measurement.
{"material": "amorphous SiO₂/largely crystalline HfO₂ with an oxide layer of 75% Ba and 25% Ge", "family": "dipole layers between amorphous silica and largely crystalline hafnia", "design": {"dopant": "Ba", "codopant": "Ge", "share": 25}, "added_cations_1e14_per_cm2": {"Ba": 5.44, "Ge": 1.81}, "method": "Learned potentials made this structure. NEP89 quenched the two films, and PET-MAD relaxed them, and then, with every mass set to 25 u, melted the middle of the stack at 5000 K, held it at 3200 K for 4.5 ps, cooled it to 1400 K in 9 ps and then to 100 K, and relaxed it. r²SCAN at 500 eV (PAW, Γ point, dipole correction) then relaxed it for up to 12 steps, towards 0.12 eV/Å. Atoms tagged 0 stayed where the potentials put them, and those tagged 2 moved as one body. The undoped stacks' and crystalline oxides' values were calculated beforehand in the DFT code, with the same PAW files. A threshold shift is the vacuum step of a blank, which is the same stack with a layer of HfO₂, less this stack's.", "check_against_measurements": "This method missed its check: for six elements, differences between mean shifts were 0.32 V off, where 0.25 was allowed and predicting no change gives 0.44. That supports a large change's direction, and not its size. The other quantities are unchecked. No measured shift was compared for Ba. No measured shift was compared for Ge.", "limits": "There is no silicon channel, gate metal or fixed charge, and the layer was put at the interface by hand. The potentials have no explicit long-range electrostatics. PET-MAD's energies favour large dipoles more than r²SCAN's do, so it probably exaggerates differences between layers. The slab's free faces can set its gap. The melt's height is fixed by an assumed volume for each oxide, which the added thickness mostly repeats.", "note": "This is one small glass. Its step scatters from glass to glass by 0.6 to 1.2 V, depending on the layer, so only the mean of many is a prediction. A state's shares are as the DFT code divides it among the atoms, and another division would give other shares.", "zero_of_the_shifts": "The blank only adds HfO₂ to HfO₂, which should shift nothing, yet its vacuum step lies 0.26 ± 0.05 V from that of the stack with no layer, for an unknown cause. So the zero of these shifts is unsure by about that much, and those from the blank were mostly more negative than the measured ones.", "threshold_shift_of_all_cells_V": {"mean": -1.152, "standard_error": 0.093, "cells": 126, "mean_from_the_stack_with_no_layer": -0.889}, "r2SCAN": {"vacuum_step_hafnia_less_silica_eV": 0.371, "slab_gap_eV": 3.628, "highest_filled_state_shares": {"O": 0.96, "Si": 0.0, "Hf": 0.04, "Ba": 0.0, "Ge": 0.0}, "lowest_empty_state_shares": {"O": 0.65, "Si": 0.16, "Hf": 0.03, "Ba": 0.15, "Ge": 0.01}, "threshold_shift_V": -1.369, "largest_force_left_eV_per_angstrom": 0.558, "dopants": {"Ba": {"effective_coordination_number": 5.37, "oxygen_bond_angstrom": 2.713, "share_of_its_oxygens_on_Si": 0.5, "share_of_its_oxygens_on_Hf": 0.45}, "Ge": {"effective_coordination_number": 3.95, "oxygen_bond_angstrom": 1.771, "share_of_its_oxygens_on_Si": 0.0, "share_of_its_oxygens_on_Hf": 0.62}}, "Si_O_Si_bridges": 44, "oxygens_on_one_Si": 8, "O_O_bonds": 0}, "structure_from_the_learned_potentials": {"cell_angstrom": [10.5, 10.5, 30.0], "elements": "O O Si Si Si Si O Si O O O Si O O O O O O O O Si Si Si Si O O O O O O O Si O O O O O O Si O Si O O O Si Si Si Si O O Si Si Si O O O Si O O O O O O Si Si Si O O O O O O Hf O O O Hf O Hf O O Hf Hf O Hf O O O O Hf O Hf Hf O O O O O O O O O O O O O O O O Hf O O Hf Hf O Hf O O O O Hf Hf Hf O Hf Hf Hf Hf O O O O O O Hf O O O O Hf Hf O O Hf O O O O Ba Ba Ba O Ge Ba O O O Ba O Ge Ba O", "tags": "010000111110011101010010010000100010011011011011111011111011000100110000112111222221222122211122112221212111111212222112121212211211222112112121111111111111111111", "positions_angstrom": [[1.488, 1.186, 7.201], [3.642, 1.555, 10.007], [5.208, 3.607, 6.545], [2.001, 6.512, 8.766], [0.108, 1.765, 7.896], [2.524, 10.424, 6.975], [0.394, 3.67, 11.274], [8.28, 0.819, 12.363], [3.526, 3.392, 11.931], [4.002, 0.816, 12.51], [7.115, 1.971, 12.152], [10.142, 4.735, 8.196], [2.964, 9.984, 8.494], [8.484, 7.913, 10.96], [4.724, 9.687, 10.562], [8.915, 6.982, 13.497], [0.076, 7.246, 5.402], [0.351, 8.331, 12.246], [6.92, 10.474, 6.414], [3.899, 8.327, 18.923], [5.449, 0.636, 6.748], [6.545, 5.991, 6.687], [4.37, 4.785, 11.881], [3.738, 6.014, 6.41], [5.057, 3.62, 8.162], [6.653, 3.726, 10.108], [7.717, 6.801, 5.931], [5.443, 2.107, 6.068], [2.614, 6.814, 5.578], [1.752, 9.341, 6.043], [1.949, 7.335, 10.169], [5.653, 4.68, 9.225], [9.348, 0.839, 7.386], [1.266, 7.563, 7.77], [4.437, 8.796, 13.154], [9.539, 5.99, 7.375], [3.376, 6.123, 7.995], [2.368, 9.551, 11.451], [9.658, 4.643, 10.968], [9.103, 8.836, 6.516], [1.496, 2.781, 16.482], [0.175, 1.704, 9.525], [10.342, 3.314, 7.415], [9.716, 1.566, 12.114], [7.016, 3.49, 11.663], [9.23, 7.217, 6.331], [3.247, 1.862, 11.539], [3.918, 9.725, 12.023], [4.618, 5.291, 10.338], [9.155, 4.492, 9.454], [0.342, 2.066, 11.093], [4.172, 0.146, 9.373], [1.196, 8.628, 10.859], [8.428, 4.264, 11.971], [10.224, 6.061, 11.385], [10.455, 9.267, 9.926], [9.554, 7.346, 12.12], [7.96, 9.428, 8.611], [1.689, 1.558, 11.765], [8.156, 10.413, 11.011], [6.523, 4.466, 6.119], [3.907, 4.44, 5.982], [3.986, 0.092, 6.228], [8.775, 9.274, 10.056], [1.427, 7.761, 6.153], [8.323, 10.082, 7.184], [5.871, 4.31, 12.469], [3.899, 5.788, 12.981], [5.176, 6.732, 6.22], [1.083, 5.178, 8.806], [6.45, 5.825, 8.338], [5.37, 0.556, 8.367], [7.474, 1.708, 20.412], [3.845, 0.327, 19.243], [7.404, 4.286, 22.776], [8.755, 4.855, 16.978], [5.687, 9.675, 19.291], [9.133, 0.564, 21.044], [7.405, 8.067, 24.155], [0.409, 6.821, 22.574], [3.904, 4.292, 22.786], [5.655, 5.403, 23.059], [3.903, 8.07, 24.161], [7.349, 3.099, 18.815], [5.655, 0.159, 23.068], [0.405, 4.291, 22.785], [9.154, 1.521, 24.548], [2.825, 2.01, 15.79], [2.154, 1.526, 24.555], [3.904, 2.822, 24.179], [5.655, 1.523, 24.545], [0.489, 6.768, 20.37], [7.276, 7.151, 20.341], [2.153, 5.58, 20.841], [2.155, 9.218, 24.592], [2.154, 3.971, 24.598], [0.416, 5.202, 18.944], [1.422, 2.356, 18.07], [9.151, 3.967, 24.597], [0.407, 9.545, 22.775], [3.897, 1.573, 22.592], [5.619, 8.248, 20.839], [2.153, 6.776, 24.539], [3.854, 5.526, 18.915], [7.403, 1.569, 22.59], [0.291, 10.471, 19.153], [5.289, 10.436, 17.062], [5.577, 5.67, 20.882], [4.031, 2.85, 18.609], [5.626, 4.31, 19.188], [0.218, 2.373, 15.598], [3.892, 6.821, 22.575], [3.637, 0.944, 17.316], [0.406, 8.068, 24.16], [5.657, 9.214, 24.587], [2.155, 0.164, 23.073], [7.405, 9.541, 22.769], [2.341, 10.008, 17.232], [7.304, 3.423, 15.157], [3.903, 9.546, 22.776], [2.175, 9.465, 19.298], [0.404, 2.822, 24.18], [3.903, 1.857, 20.556], [9.156, 6.771, 24.527], [0.377, 1.525, 20.479], [9.154, 5.402, 23.059], [2.154, 5.408, 23.064], [3.898, 6.965, 20.475], [5.691, 0.456, 20.964], [5.658, 3.968, 24.598], [9.096, 8.178, 19.93], [2.112, 2.907, 20.491], [5.653, 6.774, 24.526], [0.406, 1.573, 22.593], [7.404, 2.82, 24.176], [2.126, 0.36, 20.954], [7.319, 0.354, 18.988], [9.153, 9.212, 24.585], [9.154, 5.73, 20.831], [8.941, 4.517, 19.029], [9.156, 0.158, 23.068], [0.732, 7.997, 18.632], [7.403, 6.815, 22.572], [2.233, 4.218, 18.912], [9.323, 9.55, 16.976], [5.637, 4.561, 17.116], [9.454, 2.9, 20.125], [5.622, 2.943, 20.701], [7.632, 1.08, 16.483], [6.348, 7.257, 12.981], [4.353, 3.953, 14.914], [8.33, 0.134, 13.788], [9.781, 9.1, 18.564], [4.918, 7.541, 16.738], [6.611, 6.206, 15.296], [2.111, 8.076, 20.763], [6.71, 8.122, 18.572], [0.319, 10.225, 14.954], [1.991, 4.334, 16.643], [7.135, 4.808, 16.218], [9.764, 4.573, 14.566], [7.259, 5.624, 19.05]]}, "structure_after_r2SCAN": {"cell_angstrom": [10.5, 10.5, 30.0], "elements": "O O Si Si Si Si O Si O O O Si O O O O O O O O Si Si Si Si O O O O O O O Si O O O O O O Si O Si O O O Si Si Si Si O O Si Si Si O O O Si O O O O O O Si Si Si O O O O O O Hf O O O Hf O Hf O O Hf Hf O Hf O O O O Hf O Hf Hf O O O O O O O O O O O O O O O O Hf O O Hf Hf O Hf O O O O Hf Hf Hf O Hf Hf Hf Hf O O O O O O Hf O O O O Hf Hf O O Hf O O O O Ba Ba Ba O Ge Ba O O O Ba O Ge Ba O", "tags": "010000111110011101010010010000100010011011011011111011111011000100110000112111222221222122211122112221212111111212222112121212211211222112112121111111111111111111", "positions_angstrom": [[1.488, 1.186, 7.201], [3.622, 1.541, 9.998], [5.208, 3.607, 6.545], [2.001, 6.512, 8.766], [0.108, 1.765, 7.896], [2.524, 10.424, 6.975], [0.332, 3.674, 11.322], [8.108, 0.863, 12.189], [3.569, 3.367, 11.887], [3.938, 0.798, 12.522], [7.035, 2.084, 12.063], [10.142, 4.735, 8.196], [2.964, 9.984, 8.494], [8.474, 8.02, 10.939], [4.71, 9.688, 10.586], [8.848, 7.335, 13.505], [0.076, 7.246, 5.402], [0.349, 8.401, 12.181], [6.92, 10.474, 6.414], [2.47, 8.106, 18.333], [5.449, 0.636, 6.748], [6.545, 5.991, 6.687], [4.335, 4.803, 11.903], [3.738, 6.014, 6.41], [5.057, 3.62, 8.162], [6.696, 3.772, 10.068], [7.717, 6.801, 5.931], [5.443, 2.107, 6.068], [2.614, 6.814, 5.578], [1.752, 9.341, 6.043], [1.929, 7.341, 10.162], [5.653, 4.68, 9.225], [9.348, 0.839, 7.386], [1.266, 7.563, 7.77], [4.262, 8.757, 13.143], [9.539, 5.99, 7.375], [3.376, 6.123, 7.995], [2.331, 9.635, 11.31], [9.632, 4.683, 11.032], [9.103, 8.836, 6.516], [-0.22, 2.536, 16.175], [0.169, 1.728, 9.534], [10.342, 3.314, 7.415], [9.636, 1.49, 12.113], [6.973, 3.615, 11.644], [9.23, 7.217, 6.331], [3.229, 1.852, 11.528], [3.822, 9.736, 12.012], [4.598, 5.288, 10.32], [9.182, 4.548, 9.488], [0.278, 2.064, 11.132], [4.172, 0.146, 9.373], [1.179, 8.667, 10.787], [8.386, 4.34, 12.013], [10.149, 6.114, 11.477], [10.455, 9.295, 9.843], [9.531, 7.462, 12.104], [7.96, 9.428, 8.611], [1.659, 1.625, 11.79], [8.135, 10.59, 10.759], [6.523, 4.466, 6.119], [3.907, 4.44, 5.982], [3.986, 0.092, 6.228], [8.789, 9.348, 10.007], [1.427, 7.761, 6.153], [8.323, 10.082, 7.184], [5.877, 4.517, 12.389], [3.633, 5.761, 12.91], [5.176, 6.732, 6.22], [1.083, 5.178, 8.806], [6.45, 5.825, 8.338], [5.37, 0.556, 8.367], [5.947, 1.504, 19.894], [2.384, 0.127, 18.682], [5.881, 4.086, 22.232], [7.216, 4.275, 16.565], [4.206, 9.451, 18.793], [7.636, 0.33, 20.479], [5.882, 7.867, 23.61], [-1.113, 6.62, 22.029], [2.382, 4.092, 22.241], [4.132, 5.203, 22.515], [2.38, 7.87, 23.616], [5.781, 2.902, 18.316], [4.132, -0.041, 22.523], [-1.118, 4.091, 22.241], [7.631, 1.321, 24.003], [1.081, 1.751, 15.447], [0.631, 1.326, 24.011], [2.381, 2.622, 23.634], [4.132, 1.323, 24.001], [-1.04, 6.6, 19.851], [5.799, 6.937, 19.847], [0.6, 5.373, 20.304], [0.632, 9.018, 24.047], [0.632, 3.771, 24.054], [-1.145, 5.045, 18.429], [-0.358, 2.227, 17.793], [7.628, 3.766, 24.052], [-1.116, 9.345, 22.231], [2.374, 1.373, 22.048], [4.12, 8.046, 20.313], [0.63, 6.576, 23.994], [2.304, 5.268, 18.447], [5.88, 1.368, 22.046], [-1.215, 10.252, 18.539], [3.92, 10.263, 16.462], [4.082, 5.481, 20.322], [2.503, 2.641, 17.961], [4.112, 4.18, 18.629], [-1.545, 2.232, 15.351], [2.37, 6.621, 22.03], [2.294, 0.756, 16.792], [-1.116, 7.868, 23.616], [4.134, 9.014, 24.042], [0.632, -0.036, 22.528], [5.882, 9.341, 22.224], [0.981, 9.789, 16.697], [5.156, 3.121, 14.83], [2.38, 9.345, 22.231], [0.704, 9.241, 18.714], [-1.118, 2.621, 23.635], [2.407, 1.652, 20.023], [7.633, 6.571, 23.983], [-1.136, 1.3, 19.897], [7.632, 5.202, 22.515], [0.631, 5.208, 22.52], [2.404, 6.774, 19.91], [4.171, 0.267, 20.428], [4.135, 3.768, 24.053], [7.645, 7.976, 19.494], [0.657, 2.718, 20.038], [4.13, 6.574, 23.981], [-1.117, 1.373, 22.048], [5.882, 2.619, 23.631], [0.602, 0.146, 20.36], [5.82, 0.171, 18.466], [7.63, 9.012, 24.041], [7.633, 5.537, 20.338], [7.422, 4.266, 18.604], [7.633, -0.042, 22.524], [-0.777, 7.782, 18.058], [5.88, 6.615, 22.027], [0.678, 4.054, 18.538], [7.721, 9.193, 16.482], [4.148, 4.877, 16.569], [7.873, 2.675, 19.718], [4.049, 2.789, 20.145], [6.43, 1.123, 16.004], [6.256, 7.403, 12.738], [2.656, 3.809, 14.656], [7.783, -0.052, 13.414], [8.244, 8.864, 18.073], [4.055, 7.637, 15.89], [6.096, 6.044, 14.871], [0.624, 7.868, 20.186], [5.343, 7.962, 18.097], [-0.758, 9.816, 14.885], [0.344, 4.104, 16.253], [5.664, 4.557, 15.7], [8.888, 5.151, 14.935], [5.794, 5.426, 18.545]]}, "run_times": ["melt and quench of 2 cells with the learned potential PET-MAD, 64 runs (162 atoms): 2,371 to 5,927 s each on 4 vCPUs (AMD EPYC, Intel Xeon).", "r²SCAN relaxation, 126 runs (162 atoms): 121 to 983 s each on 16 vCPUs (AMD EPYC, Intel Xeon).", "HSE06 single point, 4 runs (162 atoms): 377 to 1,024 s each on 16 vCPUs (AMD EPYC, Intel Xeon).", "r²SCAN relaxation (162 atoms): 635 s on 16 vCPUs (AMD EPYC)."]}